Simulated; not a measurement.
{"step": "Al(C2H5)3* → Al(C2H5)2* + C2H5*", "covered_by": "PF3*, 2 in the cell, or 1.9 a nm²", "face": "RuAl(100)", "about": "Part of a network of reactions for the thermal atomic layer deposition of RuAl on itself. The slab was cut from the crystal at rev-vdW-DF2's lattice (a = 2.993 Å), and is 8.8 Å thick, with its lowest 57% of atoms held and Al outermost. In rev-vdW-DF2 it had the lowest surface energy of 8 endings of 5 low-index faces that aren't polar, each in its smallest cell, at chemical potentials midway between those of the film's equilibria with its two neighbouring solids. In rev-vdW-DF2's tests of this slab with Cl, CO and an adatom, a finer k-mesh than the energies' moved an energy of adsorption by up to 0.02 eV (0.9%), a wider cell (where the site was the same) by 0.02 eV (0.9%), and more held layers by 0.02 eV (1.2%), where the percentages are of those energies' mean size.", "method": "Plane-wave PAW DFT in our DFT code. rev-vdW-DF2 made the structures and vibrations, from starts that learned potentials proposed, and r²SCAN+rVV10, optB88-vdW and RPBE are single points on those structures. optB88-vdW is close kin to rev-vdW-DF2, so their agreement shows little. RPBE has no dispersion, so it binds large fragments too weakly, to the slab and to each other. A star marks what is adsorbed. Energies are electronic, with no zero-point energy unless they say so. PET-MAD ran with D3 dispersion. The slab is Al48Ru36, with its lowest 48 atoms held, in a cell of 1.07 nm² by 27.5 Å, with a dipole correction. Its k-mesh is 2×2 shifted for structures and 3×3 for energies, which are extrapolated from a Gaussian smearing of 0.2 eV. Each energy had a search for lower electronic states. rev-vdW-DF2's also tested for a magnet, and the other methods have spin only where it found one. In a bond or a structure the slab's atoms are marked (s) and the layer's (l), and z is from the slab's highest atom under the layer alone. Atoms count as bonded within 1.22 times the sum of their covalent radii plus 0.1 Å, and hollows of different stacking aren't told apart. Wavenumbers are with the slab held still, so by the reduced mass the stretch of a bond to one of its atoms is too low, by up to about half where that atom is much the lighter. The layer is held still too, so the stretch of a heavy atom's bond to one of its light atoms can be several times too low. The layer's copies are spectators, and whatever the equation names is added to them. Every structure has that same count, which stay whole on the slab but are arranged anew, and its energy is taken against the layer alone, as its own search arranged it, which needn't be the lowest way. What is added can squeeze the spectators into the rest of a small cell, which can cost more than on a wide face at this coverage. Only a metal atom that is added, bare or in a complex, may bond to spectators, and not if one of its ligands is their like. Any other bond to one counts as another species, and so as another step. Whether such a layer would form, or last at a process's temperature, isn't tested here. Each reactant and product is at its lowest found, in a cell of its own with the whole layer. But Al(C2H5)3* was sought by landing the free molecule, so a lower form may lie behind a barrier. A path may pass through such a form, and the values still count from the given one.", "the_layer_alone_in_rev-vdW-DF2": {"copies_by_their_bonds": {"F to 1 Al (×2); P to 4 Al": 2}}, "search": "The learned potential PET-MAD began 18 scans and 40 guesses with the bonds half made, tried tops in 96 further arrangements of the spectators, and refined the lowest. DFT tried 4 of its lowest paths, and a lower one may exist. Moves between sites, of the spectators too, are taken to be faster than the step.", "known_errors": ["Against 15 barriers of small molecules on Ru, Rh, Ir and NiAl, derived from measurements (three are those of functionals that match molecular beams, one of them RPBE), the mean absolute error was 0.41 eV (46% of the mean size) in rev-vdW-DF2, 0.50 (55%) in r²SCAN+rVV10, 0.35 (39%) in optB88-vdW and 0.16 (18%) in RPBE. On average rev-vdW-DF2 put the 7 from the gas 0.56 eV (77%) too low, the 5 splittings on the surface 0.29 eV (31%) too low and the 3 recombinations 0.28 eV (22%) too high. In rev-vdW-DF2, 29 differences between them of over 0.2 eV (0.87 on average) were 58% off, and 86% had the right sign. So rev-vdW-DF2 missed our pass mark (0.2 eV and 25%, with differences under 50% off and 85% right in sign). RPBE met it. Trends between faces are barely tested. No measured case had a halogen, a precursor or a large ligand, or was on Mo or a silicide.", "In all 26 whole reactions that were checked against tabulated enthalpies (of metal halides, carbonyls and RuO₄), all four methods put the way from the gaseous precursor to the film too far uphill, by a mean 1.6 to 1.9 eV a molecule (47% to 57% of the mean size). Their spread doesn't show this error, and how it's shared among the steps is unknown.", "That check is of clean faces. Among spectators only two values were checked, water's binding among O on Ru and CO's barrier to burning among O on Rh (with 0.44 of a layer, against the measured 0.5), and the mean absolute error was 0.18 eV (20% of the mean size) in rev-vdW-DF2, 0.33 (37%) in r²SCAN+rVV10, 0.18 (21%) in optB88-vdW and 0.27 (30%) in RPBE. These are too few for a pass.", "A lower arrangement may exist. A fragment that is no step's reactant has seldom had such a start.", "Of 161 random states and tops on covered faces, a search twice as long from another seed found one lower by over 0.1 eV for 29 (18%), by 1.12 eV at most, and only a higher one for 25. It found one for 1 of the 2 that had none.", "In 14 random cases with no spin in the narrower cells, VASP's r²SCAN+rVV10 gave the saddles' heights over their two ends within 0.008 eV of this program's on average (1.0% of their mean size), and 0.04 eV at worst."], "outcome": "On the lowest proposed path DFT found no saddle, and its products relaxed straight back to the reactants. The path may rise further, so the barrier is a lower bound for it. The top is no stationary point: DFT relaxed it with its reacting coordinates held where PET-MAD's path was highest, and with springs on any other bond within the adsorbate that was about to part.", "top_above_the_reactants_eV": {"covered": {"r²SCAN+rVV10": 0.7, "optB88-vdW": 0.5, "RPBE": 0.5}, "clean": {"rev-vdW-DF2": 0.79, "r²SCAN+rVV10": 0.95, "optB88-vdW": 0.74, "RPBE": 0.7}}, "top_above_the_free_molecule_eV": {"covered": {"r²SCAN+rVV10": -1.44, "optB88-vdW": -1.5, "RPBE": 0.24, "signs": "differ, but only by RPBE's"}, "clean": {"rev-vdW-DF2": -0.9, "r²SCAN+rVV10": -0.94, "optB88-vdW": -0.95, "RPBE": 0.4}}, "entrance": "PET-MAD pressed the molecule through the layer onto the slab and lifted it off in several ways, and DFT relaxed only the highest point of the lowest one or two, with the height of its centre held and springs that keep its bonds from stretching far, which can raise it. A point whose layer then moved by over 0.8 Å is passed over, so the easiest way in may be lower. It lay 4.5 Å from the slab, and at -0.03 eV against the free molecule in rev-vdW-DF2. So no clear barrier over the gas was seen, but the potential may hide one further in. The layer moved by up to 0.3 Å in that relaxation, so a point further in may lie higher.", "rates": {"about": "By transition-state theory, at kT/h over the highest in free energy of the top and the two sides, with no tunnelling, diffusion or count of equivalent paths. Where two fragments meet, a constant is per site, and is to be multiplied by both coverages. The adsorbate's atoms vibrate harmonically on a rigid slab, with imaginary modes and those under 50 cm⁻¹ raised to that, which understates the entropy of what is loosely bound. They leave out the layer's own vibrations and the entropy of its arrangements. The products apart have no energy here, so no rise to them is counted.", "°C": [200, 300, 400], "forward": {"rev-vdW-DF2_zero_point_change_to_the_top_eV": -0.02, "rev-vdW-DF2_prefactor_over_the_top_at_300_°C_per_s": "1.5e+12", "log10_rate_constant_per_s": {"rev-vdW-DF2": [6.4, 7.5, 8.2], "r²SCAN+rVV10": [4.9, 6.2, 7.1], "optB88-vdW": [7.1, 8.0, 8.6], "RPBE": [7.1, 8.0, 8.6], "range": [2.2, 1.8, 1.5], "range_without_RPBE": [2.2, 1.8, 1.5]}}, "from_the_gas": {"about": "Of an ideal gas that is trapped at every collision, and then either leaves or takes this step, on 15 sites a nm². It assumes a free way to where the path begins, which may be a ready hole in the layer, so the real chance may be orders of magnitude lower.", "collisions_per_site_and_s_at_10_Pa": [7600.0, 6900.0, 6300.0], "log10_chance_per_collision_if_the_way_in_is_free": {"rev-vdW-DF2": [0.0, 0.0, 0.0], "r²SCAN+rVV10": [0.0, 0.0, 0.0], "optB88-vdW": [0.0, 0.0, 0.0], "RPBE": [-10.8, -10.2, -9.7], "range": [10.8, 10.2, 9.7], "range_without_RPBE": [0.0, 0.0, 0.0]}}}, "in_rev-vdW-DF2": {"apart": {"Al(C2H5)3*": "Al to 4 Al and 1 Ru; C to 1 Al (×2)"}, "along_the_path": {"before": {"eV_against_the_top_on_the_structures_mesh": -0.57, "parting_Al1–C2_Å": 2.28, "bonded": "Al to 4 Al and 1 Ru; C to 1 Al (×2)"}, "top": {"eV_against_the_top_on_the_structures_mesh": 0.0, "parting_Al1–C2_Å": 3.8, "bonded": "Al to 4 Al and 1 Ru; C to 1 Al (×2)"}}, "at_the_top": {"bonds_to_the_slab_Å": {"Al1–Ru(s)": [2.52], "Al1–Al(s)": [2.59, 2.62, 3.13, 3.17], "C2–Al(s)": [2.09], "C9–Al(s)": [2.25]}, "own_bonds_Å": {"C2–C5": 1.53, "Al1–C9": 2.15, "C9–C12": 1.53, "Al1–C16": 1.98, "C16–C19": 1.53}, "bader_charge_e": -0.29, "bader_charges_e": {"Al1": 1.94, "C2": -0.62, "C5": -0.0, "C9": -0.86, "C12": 0.04, "C16": -0.68, "C19": 0.04}, "work_function_eV": {"the_layer_alone": 5.1, "with_it": 4.62}, "wavenumbers_cm-1": "71 72 94 99 112 121 136 156 168 179 206 209 213 232 242 268 303 343 393 398 471 548 576 588 855 876 902 905 939 943 979 986 991 1123 1169 1178 1193 1195 1215 1334 1346 1362 1367 1383 1385 1394 1434 1440 1448 1458 1460 2744 2836 2854 2897 2899 2929 2930 2932 2937 2937 2981 2991 3007 3009 3012", "to_the_nearest_spectators_Å": ["H11–P(l) 3.17", "Al1–P(l) 3.72"], "structure_Å": "Al1 0.00 0.00 1.66; C2 3.72 0.58 2.16; H3 3.04 0.22 2.96; H4 4.61 -0.07 2.23; C5 4.11 2.02 2.48; H6 4.88 2.43 1.78; H7 4.63 2.13 3.45; H8 3.25 2.71 2.48; C9 -0.39 2.01 2.30; H10 -1.17 1.45 2.87; H11 -1.04 2.83 1.92; C12 0.63 2.63 3.26; H13 0.14 3.06 4.15; H14 1.18 3.44 2.76; H15 1.37 1.89 3.61; C16 0.18 -1.12 3.28; H17 1.23 -1.48 3.31; H18 -0.42 -2.03 3.07; C19 -0.22 -0.55 4.65; H20 -0.14 -1.31 5.43; H21 -1.25 -0.18 4.65; H22 0.43 0.29 4.95; Ru(s) 0.52 -0.23 -0.80; Al(s) 0.04 2.06 0.09; Al(s) 2.84 0.25 0.29; Al(s) -1.82 -0.70 -0.09; Al(s) 1.00 -2.50 0.06; P(l) -2.81 5.45 1.78; P(l) -3.55 -1.10 1.78"}}, "doubts": ["Some of these results are doubtful; see the notes after them."], "notes_on_the_results": {"doubts": ["In rev-vdW-DF2 4 of 6 starts of Al(C2H5)3* didn't stay as they were. The lowest of those bonded to a spectator, or changed or pushed off one, 0.23 eV below the given state, which may be short-lived."]}, "run_times": ["a search for a fragment's layers with the learned potential PET-MAD (100 atoms): 693 s on 16 vCPUs (AMD EPYC).", "anneals by molecular dynamics, and relaxations with a learned potential, and not DFT (92 atoms): 126 s on one shared H100.", "relaxations with a learned potential, and not DFT (92 atoms): 1 s on one shared H100.", "rev-vdW-DF2 relaxation of a slab in our DFT code, 5 runs (92 atoms): 71 to 212 s each on 16 vCPUs (AMD EPYC, Intel Xeon).", "rev-vdW-DF2 single point on a slab in our DFT code, with a search for lower electronic states, 4 runs (92 to 114 atoms): 46 to 498 s each on 16 vCPUs (AMD EPYC, Intel Xeon).", "a search for a fragment's poses with the learned potential PET-MAD (106 atoms): 1,202 s on 16 vCPUs (AMD EPYC).", "a search for a step's saddles with the learned potential PET-MAD, 2 runs (106 to 114 atoms): 2,076 to 2,643 s each on 16 vCPUs (AMD EPYC, Intel Xeon).", "a search for a fragment's poses among spectators with the learned potential PET-MAD (114 atoms): 735 s on 16 vCPUs (AMD EPYC).", "rev-vdW-DF2 search for a saddle and its ends in our DFT code, with the learned potential PET-MAD choosing the steps (114 atoms): 2,100 s on 16 vCPUs (AMD EPYC).", "r²SCAN+rVV10 single point on a slab in our DFT code, with a search for lower electronic states, 2 runs (92 to 114 atoms): 138 to 211 s each on 16 vCPUs (AMD EPYC, Intel Xeon).", "optB88-vdW single point on a slab in our DFT code, with a search for lower electronic states, 2 runs (92 to 114 atoms): 46 to 91 s each on 16 vCPUs (AMD EPYC, Intel Xeon).", "RPBE single point on a slab in our DFT code, with a search for lower electronic states, 2 runs (92 to 114 atoms): 28 to 97 s each on 16 vCPUs (AMD EPYC, Intel Xeon).", "rev-vdW-DF2 force constants of an adsorbate by finite differences in our DFT code, 4 runs (114 atoms): 441 to 1,097 s each on 16 vCPUs (AMD EPYC, Intel Xeon)."]}